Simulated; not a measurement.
{"formula": "HgTe", "space_group": "P3_221", "property": "point defect", "of": {"defect": "F on Te's site"}, "method": {"name": "DD-RSH-CAM supercell at one k-point, with the atoms held where r²SCAN+rVV10 left them after a search in PBEsol, and corrected for its size", "program": "VASP 6.6.1, with our DFT code for the band gap and the permittivities, and pydefect 0.10.1 for the correction", "known_error": "Seventeen donors' levels were 0.19 eV from measured ones on average, but the six deeper than 0.1 eV were 0.4 off and the worst 1.7."}, "notes": ["Charges from +1 to −1 were calculated, in a supercell of 54 atoms whose images lie 13.0 Å apart. There, at one mean-value k-point, away from Γ, VASP relaxed nine defect structures with PBEsol, and then, with r²SCAN+rVV10, the best at each charge that the defect held. A relaxation stops, often at its first step in the second functional, once it is predicted to gain under 4 meV more in the first or 8 meV in the second, and that gain is counted. One that runs out of steps may have up to 50 meV left. The size correction (after Kumagai and Oba) uses a static permittivity of 28 to 42 by axis.", "Only the nearest neighbours are listed, so longer bonds may be left out.", "The remaining notes are on the crystal's structure and ground state.", "Without spin–orbit coupling, a narrow gap in r²SCAN+rVV10 of a compound of Sb, Te, Hg or Tl can be too wide as well as too narrow."], "structure": {"cell": {"a": 4.558, "c": 10.284}, "sites": [["Hg", "3a", 0.3374, 0, "2/3"], ["Te", "3b", 0.4695, 0, "1/6"]], "relaxed_in": "r²SCAN+rVV10", "starting_structure": "a calculated one from the Materials Project"}, "values": {"host_band_gap_eV": 0.94, "stable_charges": [1, -1], "transition_levels": [{"charges": "+1/-1", "above_valence_band_eV": 0.53, "below_conduction_band_eV": 0.41}]}, "ground_state": {"method": "r²SCAN+rVV10", "program": "our DFT code", "energy_above_hull_meV_per_atom": 9, "magnetic_order": "none"}, "notes_on_the_results": {"notes": ["VASP then ran DD-RSH-CAM on three of the defect's structures and on the perfect cell, with the atoms held. Those are the states that were stable in r²SCAN or might become so, and the hybrid hasn't tested any other charge. The valence-band top is the perfect cell's highest level, moved by r²SCAN's step from its k-point to the true top, and the gap of 0.9 eV is DD-RSH-CAM's by our DFT code. These values leave out spin–orbit coupling, which narrows the ground state's gap by 0.04 eV. DD-RSH-CAM's share of exact exchange falls from 100% at short range to 7% at long range, which is the inverse of the crystal's electronic permittivity, and is half way between at 0.4 Å.", "As the Fermi level rises through the gap, the defect's charge goes from +1 to −1. (+1/−1) lies 0.53 eV above the valence-band top and 0.41 eV below the conduction-band bottom. It takes more than one electron at once (negative U), and there the charge 0 lies 0.39 eV higher.", "Counting from the valence-band top, the study from r²SCAN+rVV10's energies, in HSE06's gap of 1.0 eV, has (+1/−1) at 0.41 eV. That puts (+1/−1) 0.54 eV below HSE06's conduction-band bottom.", "At a charge of +1, it has 2 Hg at 2.32 Å, where Te had 4 Hg at 2.73 to 3.19 Å (of which 2 Hg are now 3.84 Å away), and lies 1.2 Å off the site. At a charge of −1, it has 4 Hg at 2.45 to 2.97 Å, where Te had 4 Hg at 2.73 to 3.19 Å (of which 2 Hg are now 3.31 to 4.13 Å away), and lies 1.3 Å off the site, and one Hg atom has moved 1.3 Å off its site.", "The remaining notes are on the crystal's structure and ground state.", "The crystal lies 9 meV per atom above another structure of this formula, a measured one (COD 1537778) in space group F-43m."]}, "run_times": {"this_property": ["Our DFT code, r²SCAN DFPT permittivity and Born charges with their ground state (6 atoms, 144 k-points, 576-point k-mesh for the density and further k-points of its own for the field's response): 2.8 min on 4 vCPUs (Intel Xeon Gold 6455B).", "Our DFT code, RPA@r²SCAN dielectric matrix at one q-point with its ground state (6 atoms, 4 k-points, 772 empty bands, 150 eV screening cutoff): 10 s on 16 vCPUs (AMD EPYC).", "Our DFT code, DD-RSH-CAM single point (6 atoms, 108 k-points): 52 s on 16 vCPUs (AMD EPYC).", "Our DFT code, DD-RSH-CAM's screened stand-in single point with band energies (6 atoms, 108 k-points, bands at 4 k-points): 86 s on 16 vCPUs (AMD EPYC).", "Our DFT code, r²SCAN single point, 2 runs (6 atoms): 9 s (75 k-points) and 18 s (243 k-points) on 4 vCPUs (Intel Xeon Platinum 8488C).", "Our DFT code, r²SCAN single point with band energies, 3 runs (6 atoms, 144 k-points): from 12 s (bands at 18 k-points) to 29 s (bands at 113 k-points) on 4 vCPUs, summing to 59 s.", "Our DFT code, HSE06 single point with band energies (6 atoms, 108 k-points, bands at 4 k-points): 56 s on 16 vCPUs (AMD EPYC).", "Our DFT code, r²SCAN DFPT Γ-point phonons, permittivity and Born charges with their ground state (6 atoms, 144 k-points, 576-point k-mesh for the density and further k-points of its own for the field's response): 76 s on 16 vCPUs (AMD EPYC).", "pydefect, finite-size charge corrections, 10 runs: 2 to 3 s each on 4 vCPUs (AMD EPYC), summing to 23 s.", "Its runs, timed or not, include those on the perfect crystal, and the semilocal search for the defect's structures."]}}